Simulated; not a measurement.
{"formula": "GdCuSi2", "space_group": "Cmcm", "property": "orbital make-up of the electronic states", "method": {"name": "r²SCAN, with Löwdin's projections of the states", "program": "our DFT code", "known_error": "In our tests on 61 crystals, our DFT code and VASP agreed within 0.05 eV on a centre and 1 point on a share nine times in ten, but another choice of orbitals often changes a share by 10 to 60% of itself, and typically moves a centre by 0.1 eV, or by 0.3 for an early metal's d and 0.7 for a metal's p."}, "notes": ["Our DFT code projects the states on free atoms' orbitals, made orthogonal by Löwdin's method, and our own script averages over energy, so counts and shares are approximate.", "A shell's centre is the mean energy of the middle 80% of its filled states, over all its element's atoms, and its marks are the means around their 10% and 90% points. Its count includes its share of the bonds, so a formally empty shell has one too.", "r²SCAN puts Gd's filled 4f states about 3 eV too high, and its empty ones too low.", "Energies are from the Fermi level, and states are counted down to −12 eV, or −17 for Gd 5d and Si 3p. A shell may have gaps between its marks, so its centre is a mean and needn't be a level. Weight in a distant band can pull a mark far out, and the centre too.", "Densities of states are of both spins, and are converged to about 5%, except beside narrow peaks and in dips. Those at the Fermi level are averaged over about 0.1 eV, so beside a steep edge they take in its tail.", "The rest of the states lies in shells that aren't named, such as most elements' outer s, or in no orbital, as between the atoms. Most metals' empty p shells aren't projected on, so their neighbours' counts and shares take in part of that weight.", "The d shell of Gd is wide enough to take in part of the neighbours' states, so its weight in the filled states and at the Fermi level can be too high.", "These states are calculated without spin–orbit coupling, which would split Gd 4f.", "The remaining notes are on the crystal's structure and ground state.", "r²SCAN can choose the wrong magnetic order in a metal."], "values": {"filled_shells": {"Gd 5d": {"electrons_per_atom": 2.4, "centre_eV": -3.14, "lower_mark_eV": -8.8, "upper_mark_eV": -0.7}, "Gd 4f": {"electrons_per_atom": 7.1, "centre_eV": -5.45, "lower_mark_eV": -5.5, "upper_mark_eV": -5.3}, "Cu 3d": {"electrons_per_atom": 9.7, "centre_eV": -4.13, "lower_mark_eV": -5.2, "upper_mark_eV": -2.8}, "Si 3p": {"electrons_per_atom": 3.0, "centre_eV": -4.15, "lower_mark_eV": -8.0, "upper_mark_eV": -1.4}}, "states_at_the_fermi_level_per_eV_per_atom": 0.22, "mean_states_per_eV_per_atom_in_ranges_from_the_fermi_level": {"−1.5 to 0 eV": 0.28, "−0.3 to 0 eV": 0.2, "0 to 0.3 eV": 0.27, "0 to 1.5 eV": 0.58}, "shares_at_the_fermi_level_percent": {"Si 3p": 36, "Gd 5d": 31, "Gd 4f": 7, "Cu 3d": 7, "the rest": 18}, "states_at_the_fermi_level_per_eV_per_atom_of_its_element": {"Gd 5d": 0.28, "Gd 4f": 0.066, "Cu 3d": 0.059, "Si 3p": 0.16}}, "structure": {"cell": {"a": 4.045, "b": 16.658, "c": 4.044}, "sites": [["Gd", "4c", 0, 0.1025, 0.25], ["Cu", "4c", 0, 0.7508, 0.25], ["Si", "4c", 0, 0.3247, 0.25], ["Si", "4c", 0, 0.4648, 0.25]], "relaxed_in": "r²SCAN", "starting_structure": "a calculated one from the Alexandria database"}, "ground_state": {"method": "r²SCAN", "program": "our DFT code", "energy_above_hull_meV_per_atom": 20, "magnetic_order": "antiferromagnetic"}, "notes_on_the_results": {"notes": ["Within 1.5 eV of the Fermi level the density of states, per eV and atom and averaged over about 0.1 eV, is highest (2.65) at the upper end of that range. Within 1.5 eV of the Fermi level it is lowest (0.20) at −0.15 eV."]}, "run_times": {"this_property": ["Our DFT code, r²SCAN single point with density of states (16 atoms, 225 k-points, 1,152-point k-mesh for the density of states, spin-polarised): 2.8 min on 16 vCPUs (Intel Xeon)."]}}